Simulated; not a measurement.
{"formula": "CaMg14TiO16", "space_group": "P4/mmm", "property": "band gap", "method": {"name": "HSE06, without phonons or spin–orbit coupling", "program": "dft", "known_error": "In our tests on seven magnetic oxides of Ti or V, HSE06's gap was 0.9 to 2.2 eV wider than the measured one."}, "notes": ["HSE06 can hold up moments and open a false gap in a compound that is really a metal, as many with one d electron or a mixed valence are.", "The remaining notes are on the crystal's structure and ground state.", "r²SCAN+U can choose the wrong magnetic order, or give one to a crystal that really has none."], "caution": "The crystal's structure or ground state is in some doubt; see the notes after the results.", "values": {"band_gap_eV": 1.64, "gap_type": null, "least_direct_gap_eV": null, "sizes_of_the_largest_moments_within_atomic_spheres_μB": {"Ti": 1.31}}, "structure": {"cell": {"a": 8.531, "c": 4.286}, "sites": [["Ca", "1a", 0, 0, 0], ["Mg", "2f", 0, 0.5, 0], ["Mg", "4j", 0.2522, 0.2522, 0], ["Mg", "4m", 0.2557, 0, 0.5], ["Mg", "4o", 0.2478, 0.5, 0.5], ["Ti", "1c", 0.5, 0.5, 0], ["O", "1b", 0, 0, 0.5], ["O", "1d", 0.5, 0.5, 0.5], ["O", "2e", 0, 0.5, 0.5], ["O", "4k", 0.2504, 0.2504, 0.5], ["O", "4l", 0.2628, 0, 0], ["O", "4n", 0.2444, 0.5, 0]], "relaxed_in": "r²SCAN+U (U = 1.4 eV on Ti)", "starting_structure": "a calculated one from the Materials Project"}, "ground_state": {"method": "r²SCAN+U", "program": "dft", "energy_above_hull_meV_per_atom": 67, "band_gap_eV": 1.32, "magnetic_order": "antiferromagnetic"}, "notes_on_the_results": {"notes": ["Whether the gap is direct is left open, since the calculated cell, of 64 atoms, is nearly 32 copies of a smaller one, whose bands it folds together.", "The remaining notes are on the crystal's structure and ground state.", "The lowest calculated mixture of competing phases rests on the fitted energy of Ti, with which that metal's compounds are usually off by 0.1 eV for each of its atoms, and seldom by over 0.3. Alloys and other metal-rich compounds of Ti are left out in r²SCAN+U, and one of them might lower the mixture."]}, "run_times": {"this_property": ["HSE06 single point with band energies, 2 runs (64 atoms, 12 k-points, bands at 6 k-points, spin-polarised): 2.4 to 2.6 min each on 32 vCPUs (Intel Xeon).", "PBEsol+U single point, 2 runs (64 atoms, 8 k-points, spin-polarised): 14 to 19 s each on 16 vCPUs (Intel Xeon).", "PBEsol+U search for the lowest filling of the orbitals (64 atoms, 8 k-points, spin-polarised, light settings): 3.3 min on 16 vCPUs (Intel Xeon).", "Together these used 3.7 vCPU-hours."]}}